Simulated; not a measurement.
{"formula": "V5Se2S6", "space_group": "C2/m", "property": "a calculation that gave no result", "of": {"calculation": "a fit to the energies of spin orders", "settings": {"transition": "Curie"}}, "method": {"name": "a fit to the energies of spin orders, for the crystal as relaxed in r²SCAN", "program": "The DFT code for the ground state"}, "notes": ["The remaining notes are on the crystal's structure and ground state.", "r²SCAN can choose the wrong magnetic order, or give one to a crystal that really has none."], "caution": "The crystal's structure or ground state is in some doubt; see the notes after the results.", "structure": {"cell": {"a": 11.406, "b": 7.019, "c": 8.175, "beta": 133.5}, "sites": [["V", "2a", 0, 0, 0], ["V", "4h", 0, 0.2106, 0.5], ["V", "4i", 0.2427, 0, 0.955], ["Se", "4i", 0.3055, 0, 0.3294], ["S", "4i", 0.2112, 0, 0.6461], ["S", "8j", 0.0513, 0.2419, 0.8401]], "relaxed_in": "r²SCAN", "starting_structure": "a calculated one, made by putting other elements into a structure from the Materials Project or the Crystallography Open Database and relaxing it with the learned potential PET-OMat"}, "ground_state": {"method": "r²SCAN", "program": "dft", "energy_above_hull_meV_per_atom": 5, "magnetic_order": "ferromagnetic"}, "notes_on_the_results": {"notes": ["The calculation in r²SCAN gave no ordering temperature. The couplings were to be fitted to the energies of collinear orders. 14 runs were made, in cells of up to 26 atoms, of which 3 are left out, for moments that changed their sizes or directions. The k-meshes have 36 to 72 points. That leaves too few to fix the couplings, so there are no values. Spins that turn over or change size with their order don't follow a Heisenberg model.", "The remaining notes are on the crystal's structure and ground state.", "Calculated moments can open a gap as narrow as this crystal's in one that is really a metal, as r²SCAN's do in TaSe₂, though a real gap may also be wider."]}, "run_times": {"this_calculation": ["r²SCAN single point, 5 runs (13 atoms, 72 k-points, spin-polarised): 24 to 46 s each on 4 vCPUs (AMD EPYC), summing to 2.8 min.", "r²SCAN single point, 9 runs (spin-polarised): from 12 s (26 atoms, 36 k-points) to 22 s (26 atoms, 48 k-points) on 16 vCPUs (AMD EPYC), summing to 2.7 min.", "Together these used 55 vCPU-minutes."]}}